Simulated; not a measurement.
{"material": "amorphous SiO₂/largely crystalline HfO₂ with an oxide layer of Pr", "family": "dipole layers between amorphous silica and largely crystalline hafnia", "design": {"dopant": "Pr", "codopant": null, "share": 50}, "added_cations_1e14_per_cm2": {"Pr": 7.26}, "method": "Learned potentials made this structure. NEP89 quenched the two films, and PET-MAD relaxed them, and then, with every mass set to 25 u, melted the middle of the stack at 5000 K, held it at 3200 K for 4.5 ps, cooled it to 1400 K in 9 ps and then to 100 K, and relaxed it. r²SCAN in our DFT code at 500 eV (PAW, Γ point, dipole correction) then relaxed it for up to 12 steps, towards 0.12 eV/Å. Atoms tagged 0 stayed where the potentials put them, and those tagged 2 moved as one body. The undoped stacks' and crystalline oxides' values were calculated beforehand in our DFT code, with the same PAW files. A threshold shift is the vacuum step of a blank, which is the same stack with a layer of HfO₂, less this stack's. The learned potential is poor for open 4f shells, so it melted La in place of Pr, and only the DFT relaxation tells the two apart. There Pr is trivalent, with its 4f electrons held in the core, so their levels are left out of the gap.", "check_against_measurements": "This method missed its check: for six elements, differences between mean shifts were 0.32 V off, where 0.25 was allowed and predicting no change gives 0.44. That supports a large change's direction, and not its size. The other quantities are unchecked. No measured shift was compared for Pr.", "limits": "There is no silicon channel, gate metal or fixed charge, and the layer was put at the interface by hand. The potentials have no explicit long-range electrostatics. PET-MAD's energies favour large dipoles more than r²SCAN's do, so it probably exaggerates differences between layers. The slab's free faces can set its gap. The melt's height is fixed by an assumed volume for each oxide, which the added thickness mostly repeats.", "note": "This is one small glass. Its step scatters from glass to glass by 0.6 to 1.2 V, depending on the layer, so only the mean of many is a prediction. A state's shares are as our DFT code divides it among the atoms, and another division would give other shares.", "caution": "Some of these results are doubtful; see the notes after them.", "zero_of_the_shifts": "The blank only adds HfO₂ to HfO₂, which should shift nothing, yet its vacuum step lies 0.26 ± 0.05 V from that of the stack with no layer, for an unknown cause. So the zero of these shifts is unsure by about that much, and those from the blank were mostly more negative than the measured ones.", "threshold_shift_of_all_cells_V": {"mean": -0.682, "standard_error": 0.071, "cells": 128, "mean_from_the_stack_with_no_layer": -0.417}, "r2SCAN": {"vacuum_step_hafnia_less_silica_eV": -0.69, "slab_gap_eV": 4.107, "highest_filled_state_shares": {"O": 0.94, "Si": 0.0, "Hf": 0.06, "Pr": 0.01}, "lowest_empty_state_shares": {"O": 0.58, "Si": 0.06, "Hf": 0.1, "Pr": 0.26}, "threshold_shift_V": -1.696, "largest_force_left_eV_per_angstrom": 0.104, "dopants": {"Pr": {"effective_coordination_number": 5.17, "oxygen_bond_angstrom": 2.384, "share_of_its_oxygens_on_Si": 0.64, "share_of_its_oxygens_on_Hf": 0.52}}, "Si_O_Si_bridges": 38, "oxygens_on_one_Si": 20, "O_O_bonds": 0}, "structure_from_the_learned_potentials": {"cell_angstrom": [10.5, 10.5, 30.0], "elements": "O Si Si Si O O O Si O O O Si Si O Si O Si Si Si O Si O O Si O O O Si Si O O O O O Si O O Si O O Si O O O O Si O O Si O O O O Si O Si O O O Si Si O O Si O O O O O O O O Hf O O Hf O O O O Hf O O Hf Hf O Hf O O O Hf O Hf O O O O O Hf O Hf O O O Hf O O Hf O O Hf Hf O O Hf O O O O Hf Hf O O O O Hf O Hf O O Hf O O O Hf O O O Hf O Hf O O Hf Pr O O O Pr O O O Pr Pr Pr O O Pr Pr Pr O O O O", "tags": "11100011111001000110111001011001110001011000001100101011000001110010000121212211121221122211111221212111221211112122221122111122221211222222112111111111111111111111", "positions_angstrom": [[5.134, 2.82, 12.534], [5.211, 2.336, 11.004], [6.576, 7.144, 9.471], [1.159, 3.825, 6.272], [6.919, 7.622, 6.288], [6.469, 1.469, 6.509], [10.407, 3.977, 10.112], [10.289, 4.136, 11.725], [10.234, 7.582, 14.751], [7.763, 0.249, 11.799], [6.202, 10.16, 14.766], [8.874, 3.632, 6.597], [10.361, 4.846, 8.773], [5.426, 4.905, 14.536], [3.841, 4.795, 6.076], [1.033, 4.197, 7.859], [7.846, 0.888, 7.186], [7.992, 0.961, 10.373], [3.331, 10.257, 10.456], [4.77, 3.497, 5.677], [8.118, 6.152, 11.748], [9.715, 0.9, 10.349], [0.552, 9.388, 16.498], [8.081, 8.376, 7.171], [1.217, 0.791, 8.509], [8.163, 7.693, 12.034], [1.856, 8.238, 7.689], [6.719, 10.348, 16.315], [0.429, 0.034, 9.673], [8.982, 2.022, 6.891], [10.392, 9.069, 9.141], [7.397, 5.958, 10.271], [5.682, 7.951, 10.525], [6.802, 2.181, 10.595], [2.26, 1.358, 7.406], [3.602, 4.779, 7.675], [3.718, 9.927, 8.899], [0.845, 8.735, 14.963], [2.317, 4.683, 5.483], [9.637, 5.596, 11.88], [6.992, 5.477, 14.473], [7.567, 8.204, 8.731], [1.594, 2.268, 6.257], [10.159, 4.002, 5.646], [4.715, 6.122, 5.754], [6.066, 3.047, 6.56], [1.693, 0.027, 10.77], [3.609, 9.08, 11.493], [0.318, 7.854, 8.165], [0.245, 6.421, 8.938], [2.398, 8.431, 14.783], [8.157, 9.908, 6.63], [0.211, 9.901, 13.981], [4.162, 3.597, 8.617], [9.313, 2.988, 12.342], [4.565, 7.773, 11.694], [7.372, 3.883, 6.036], [3.384, 2.216, 8.218], [7.768, 0.681, 8.772], [3.17, 9.232, 7.523], [5.41, 7.195, 6.764], [4.268, 1.03, 10.808], [4.35, 3.588, 10.241], [4.45, 4.865, 15.882], [5.585, 6.609, 8.279], [2.811, 0.039, 6.63], [4.752, 6.26, 16.665], [9.612, 7.793, 7.044], [8.996, 4.578, 7.92], [4.389, 8.449, 6.832], [5.712, 3.369, 8.132], [7.194, 6.984, 14.932], [4.194, 0.167, 24.088], [1.826, 0.362, 18.888], [5.667, 0.168, 22.703], [5.779, 9.066, 19.27], [2.902, 8.924, 24.46], [8.187, 7.166, 22.509], [6.824, 1.87, 20.791], [7.128, 8.908, 20.801], [9.991, 0.683, 16.273], [8.19, 3.667, 22.51], [7.153, 0.155, 18.944], [4.195, 3.667, 24.091], [6.779, 5.42, 22.994], [9.802, 9.045, 20.486], [0.422, 1.857, 19.205], [5.662, 7.168, 22.701], [0.096, 1.917, 24.511], [0.095, 8.918, 24.513], [8.574, 4.2, 17.364], [1.823, 5.522, 20.877], [7.997, 3.527, 20.464], [8.983, 1.312, 14.557], [9.356, 4.372, 19.288], [2.941, 0.168, 22.502], [5.342, 8.916, 24.516], [6.844, 3.532, 18.68], [9.446, 3.667, 24.091], [1.707, 3.378, 18.682], [1.528, 5.422, 22.989], [9.837, 2.486, 17.356], [3.041, 4.728, 15.105], [9.884, 0.19, 18.474], [1.532, 1.919, 22.988], [0.411, 7.171, 22.698], [9.427, 1.897, 20.522], [6.782, 1.917, 22.996], [4.549, 0.112, 18.78], [1.83, 8.967, 20.822], [0.791, 9.004, 18.978], [5.822, 1.709, 18.831], [5.666, 3.668, 22.704], [7.107, 5.31, 20.828], [1.531, 8.92, 22.986], [0.416, 0.169, 22.697], [0.093, 5.419, 24.514], [5.34, 5.419, 24.517], [10.019, 5.216, 16.585], [3.194, 0.264, 20.36], [9.444, 7.168, 24.09], [8.193, 0.161, 22.51], [4.308, 9.011, 20.676], [7.512, 5.921, 17.86], [1.009, 1.801, 15.364], [8.514, 0.019, 20.405], [2.939, 3.67, 22.507], [9.449, 0.165, 24.09], [8.153, 5.42, 24.464], [8.156, 1.92, 24.465], [5.614, 5.376, 18.423], [2.899, 5.424, 24.46], [6.373, 1.346, 16.822], [4.178, 2.204, 20.05], [6.78, 8.918, 22.994], [2.935, 7.177, 22.504], [0.414, 3.67, 22.698], [2.903, 1.921, 24.459], [4.192, 7.17, 24.089], [5.343, 1.917, 24.516], [3.268, 7.189, 20.284], [2.374, 7.735, 18.665], [8.153, 8.917, 24.467], [2.802, 3.756, 20.366], [1.314, 3.876, 16.462], [5.198, 7.182, 19.177], [5.215, 7.796, 13.152], [1.239, 3.858, 12.415], [7.361, 2.444, 13.566], [7.295, 5.223, 12.867], [4.15, 5.103, 19.81], [7.73, 4.28, 15.328], [4.602, 8.273, 15.265], [3.5, 4.628, 12.665], [0.513, 1.454, 13.14], [8.319, 9.922, 16.219], [3.72, 6.414, 11.484], [9.009, 6.786, 20.346], [8.164, 9.185, 13.575], [8.919, 7.497, 16.61], [1.703, 1.931, 20.894], [4.719, 3.867, 17.121], [6.059, 9.06, 17.122], [10.091, 7.463, 18.496]]}, "structure_after_r2SCAN": {"cell_angstrom": [10.5, 10.5, 30.0], "elements": "O Si Si Si O O O Si O O O Si Si O Si O Si Si Si O Si O O Si O O O Si Si O O O O O Si O O Si O O Si O O O O Si O O Si O O O O Si O Si O O O Si Si O O Si O O O O O O O O Hf O O Hf O O O O Hf O O Hf Hf O Hf O O O Hf O Hf O O O O O Hf O Hf O O O Hf O O Hf O O Hf Hf O O Hf O O O O Hf Hf O O O O Hf O Hf O O Hf O O O Hf O O O Hf O Hf O O Hf Pr O O O Pr O O O Pr Pr Pr O O Pr Pr Pr O O O O", "tags": "11100011111001000110111001011001110001011000001100101011000001110010000121212211121221122211111221212111221211112122221122111122221211222222112111111111111111111111", "positions_angstrom": [[5.067, 2.809, 12.53], [5.167, 2.324, 11.002], [6.57, 7.151, 9.467], [1.159, 3.825, 6.272], [6.919, 7.622, 6.288], [6.469, 1.469, 6.509], [10.42, 3.982, 10.108], [10.253, 4.171, 11.712], [10.178, 7.592, 14.59], [7.761, 0.295, 11.796], [6.132, 10.21, 14.625], [8.874, 3.632, 6.597], [10.361, 4.846, 8.773], [5.317, 5.02, 14.417], [3.841, 4.795, 6.076], [1.033, 4.197, 7.859], [7.846, 0.888, 7.186], [7.978, 0.984, 10.369], [3.307, 10.24, 10.456], [4.77, 3.497, 5.677], [8.108, 6.195, 11.697], [9.709, 0.911, 10.338], [0.426, 9.412, 16.359], [8.081, 8.376, 7.171], [1.217, 0.791, 8.509], [8.133, 7.737, 11.938], [1.856, 8.238, 7.689], [6.629, 10.411, 16.177], [0.421, 0.037, 9.67], [8.982, 2.022, 6.891], [10.392, 9.069, 9.141], [7.389, 5.95, 10.228], [5.65, 7.965, 10.487], [6.754, 2.181, 10.587], [2.26, 1.358, 7.406], [3.602, 4.779, 7.675], [3.718, 9.927, 8.899], [0.767, 8.763, 14.822], [2.317, 4.683, 5.483], [9.632, 5.641, 11.85], [6.9, 5.556, 14.378], [7.567, 8.204, 8.731], [1.594, 2.268, 6.257], [10.159, 4.002, 5.646], [4.715, 6.122, 5.754], [6.066, 3.047, 6.56], [1.672, 0.037, 10.771], [3.561, 9.046, 11.466], [0.318, 7.854, 8.165], [0.245, 6.421, 8.938], [2.326, 8.508, 14.675], [8.157, 9.908, 6.63], [0.103, 9.907, 13.842], [4.162, 3.597, 8.617], [9.23, 3.04, 12.276], [4.527, 7.737, 11.644], [7.372, 3.883, 6.036], [3.384, 2.216, 8.218], [7.768, 0.681, 8.772], [3.17, 9.232, 7.523], [5.41, 7.195, 6.764], [4.238, 1.015, 10.818], [4.318, 3.579, 10.241], [4.357, 4.968, 15.78], [5.585, 6.609, 8.279], [2.811, 0.039, 6.63], [4.657, 6.369, 16.545], [9.612, 7.793, 7.044], [8.996, 4.578, 7.92], [4.389, 8.449, 6.832], [5.712, 3.369, 8.132], [7.15, 7.048, 14.853], [4.066, 0.271, 23.915], [1.704, 0.469, 18.716], [5.539, 0.272, 22.53], [5.644, 9.181, 19.121], [2.774, 9.029, 24.287], [8.059, 7.271, 22.335], [6.686, 1.977, 20.618], [7.025, 8.984, 20.617], [9.891, 0.721, 16.162], [8.062, 3.772, 22.337], [7.028, 0.26, 18.784], [4.066, 3.772, 23.917], [6.65, 5.525, 22.821], [9.682, 9.137, 20.334], [0.304, 1.959, 19.046], [5.534, 7.273, 22.528], [-0.033, 2.021, 24.338], [-0.033, 9.023, 24.34], [8.491, 4.292, 17.248], [1.707, 5.63, 20.706], [7.884, 3.612, 20.306], [8.892, 1.305, 14.446], [9.261, 4.483, 19.172], [2.813, 0.273, 22.329], [5.214, 9.021, 24.343], [6.771, 3.62, 18.503], [9.318, 3.772, 23.918], [1.586, 3.481, 18.496], [1.4, 5.526, 22.816], [9.719, 2.57, 17.198], [2.946, 4.792, 15.009], [9.763, 0.28, 18.329], [1.404, 2.024, 22.814], [0.282, 7.275, 22.525], [9.299, 1.989, 20.356], [6.654, 2.022, 22.823], [4.425, 0.237, 18.618], [1.715, 9.07, 20.656], [0.683, 9.086, 18.842], [5.699, 1.82, 18.656], [5.538, 3.773, 22.53], [6.947, 5.393, 20.642], [1.403, 9.024, 22.813], [0.287, 0.274, 22.524], [-0.035, 5.523, 24.34], [5.212, 5.523, 24.343], [9.92, 5.287, 16.425], [3.072, 0.384, 20.185], [9.316, 7.273, 23.917], [8.064, 0.266, 22.337], [4.189, 9.135, 20.519], [7.46, 6.05, 17.758], [0.923, 1.818, 15.25], [8.4, 0.106, 20.234], [2.811, 3.774, 22.333], [9.321, 0.27, 23.916], [8.025, 5.525, 24.291], [8.027, 2.024, 24.292], [5.539, 5.489, 18.319], [2.771, 5.528, 24.287], [6.305, 1.427, 16.644], [4.051, 2.323, 19.877], [6.652, 9.022, 22.82], [2.807, 7.282, 22.331], [0.286, 3.775, 22.525], [2.775, 2.025, 24.286], [4.063, 7.274, 23.916], [5.215, 2.022, 24.343], [3.16, 7.289, 20.126], [2.289, 7.84, 18.508], [8.025, 9.022, 24.293], [2.677, 3.871, 20.187], [1.197, 3.9, 16.282], [5.096, 7.291, 19.041], [5.183, 7.762, 13.093], [1.184, 3.843, 12.425], [7.286, 2.556, 13.526], [7.26, 5.262, 12.797], [4.031, 5.21, 19.643], [7.594, 4.332, 15.237], [4.534, 8.348, 15.154], [3.445, 4.619, 12.633], [0.363, 1.474, 13.037], [8.218, 9.924, 16.112], [3.693, 6.386, 11.396], [8.805, 6.892, 20.147], [8.111, 9.234, 13.529], [8.912, 7.534, 16.467], [1.574, 2.046, 20.718], [4.646, 3.963, 17.002], [5.904, 9.167, 16.985], [10.038, 7.525, 18.375]]}, "notes_on_the_results": {"known_limit": "Where our DFT code holds a lanthanide's 4f shell in the core, it uses pslibrary's PAW files with an added f projector. That projector was set by agreement with VASP, so a repeat in VASP isn't wholly independent. "}, "run_times": ["melt and quench of 2 cells with the learned potential PET-MAD, 64 runs (164 atoms): 1,977 to 4,476 s each on 4 vCPUs (AMD EPYC, Intel Xeon).", "r²SCAN relaxation in our DFT code, 128 runs (164 atoms): 141 to 1,120 s each on 16 vCPUs (AMD EPYC, Intel Xeon).", "HSE06 single point in our DFT code, 4 runs (164 atoms): 504 to 854 s each on 16 vCPUs (AMD EPYC, Intel Xeon)."]}